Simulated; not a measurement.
{"material": "amorphous SiO₂/largely crystalline HfO₂ with an oxide layer of 75% Sc and 25% Bi", "family": "dipole layers between amorphous silica and largely crystalline hafnia", "design": {"dopant": "Bi", "codopant": "Sc", "share": 75}, "added_cations_1e14_per_cm2": {"Bi": 1.81, "Sc": 5.44}, "method": "Learned potentials made this structure. NEP89 quenched the two films, and PET-MAD relaxed them, and then, with every mass set to 25 u, melted the middle of the stack at 5000 K, held it at 3200 K for 4.5 ps, cooled it to 1400 K in 9 ps and then to 100 K, and relaxed it. r²SCAN at 500 eV (PAW, Γ point, dipole correction) then relaxed it for up to 12 steps, towards 0.12 eV/Å. Atoms tagged 0 stayed where the potentials put them, and those tagged 2 moved as one body. The undoped stacks' and crystalline oxides' values were calculated beforehand in the DFT code, with the same PAW files. A threshold shift is the vacuum step of a blank, which is the same stack with a layer of HfO₂, less this stack's.", "check_against_measurements": "This method missed its check: for six elements, differences between mean shifts were 0.32 V off, where 0.25 was allowed and predicting no change gives 0.44. That supports a large change's direction, and not its size. The other quantities are unchecked. No measured shift was compared for Bi. Measured with Sc alone, in other stacks: −0.05 V for a whole film of its oxide, with fixed charge taken out (Adachi et al., ECS Transactions 11(4), 157, 2007).", "limits": "There is no silicon channel, gate metal or fixed charge, and the layer was put at the interface by hand. The potentials have no explicit long-range electrostatics. PET-MAD's energies favour large dipoles more than r²SCAN's do, so it probably exaggerates differences between layers. The slab's free faces can set its gap. The melt's height is fixed by an assumed volume for each oxide, which the added thickness mostly repeats.", "note": "This is one small glass. Its step scatters from glass to glass by 0.6 to 1.2 V, depending on the layer, so only the mean of many is a prediction. A state's shares are as the DFT code divides it among the atoms, and another division would give other shares.", "zero_of_the_shifts": "The blank only adds HfO₂ to HfO₂, which should shift nothing, yet its vacuum step lies 0.26 ± 0.05 V from that of the stack with no layer, for an unknown cause. So the zero of these shifts is unsure by about that much, and those from the blank were mostly more negative than the measured ones.", "threshold_shift_of_all_cells_V": {"mean": -0.292, "standard_error": 0.066, "cells": 126, "mean_from_the_stack_with_no_layer": -0.022}, "r2SCAN": {"vacuum_step_hafnia_less_silica_eV": 0.01, "slab_gap_eV": 2.954, "highest_filled_state_shares": {"O": 0.95, "Si": 0.0, "Hf": 0.03, "Sc": 0.01, "Bi": 0.0}, "lowest_empty_state_shares": {"O": 0.41, "Si": 0.03, "Hf": 0.01, "Sc": 0.08, "Bi": 0.47}, "threshold_shift_V": -0.784, "largest_force_left_eV_per_angstrom": 0.119, "dopants": {"Bi": {"effective_coordination_number": 3.36, "oxygen_bond_angstrom": 2.167, "share_of_its_oxygens_on_Si": 0.43, "share_of_its_oxygens_on_Hf": 0.43}, "Sc": {"effective_coordination_number": 4.48, "oxygen_bond_angstrom": 2.045, "share_of_its_oxygens_on_Si": 0.41, "share_of_its_oxygens_on_Hf": 0.55}}, "Si_O_Si_bridges": 43, "oxygens_on_one_Si": 10, "O_O_bonds": 0}, "structure_from_the_learned_potentials": {"cell_angstrom": [10.5, 10.5, 29.0], "elements": "O O O O O O Si O O O O Si O Si O O O O O O Si Si O O O Si O O Si Si O O Si O O O Si Si O O O Si O Si O Si O O O O O Si Si Si O O Si Si O Si O Si O Si O O O Si O O O Si O O O Hf O O O Hf Hf Hf O O O Hf Hf O O O O O O O O O O O Hf O O Hf O Hf O Hf O O Hf Hf O O Hf O O Hf Hf Hf O O O O O Hf Hf Hf O O O O O O Hf O O O Hf Hf O O Hf Hf O O Sc O Sc O O O O Bi O Sc O O O O Sc Sc O O Bi Sc", "tags": "10001101011011010100010001101011110100110100101110011000110110110010001012112222121121221212222111111221211221212112211222212111121221121112221211111111111111111111", "positions_angstrom": [[0.49, 4.449, 9.809], [0.661, 9.747, 8.171], [6.392, 0.08, 5.906], [7.056, 6.276, 7.796], [8.924, 1.021, 11.74], [6.566, 4.582, 9.78], [3.548, 4.322, 8.418], [2.377, 7.355, 15.252], [1.014, 5.761, 5.548], [2.31, 8.846, 10.461], [5.07, 7.041, 14.516], [2.032, 4.522, 5.847], [7.469, 8.391, 10.615], [6.43, 9.386, 9.926], [0.21, 8.219, 6.053], [8.532, 2.133, 9.462], [8.786, 9.761, 6.896], [3.686, 5.481, 9.501], [6.623, 9.384, 8.32], [3.448, 2.837, 9.065], [7.683, 5.137, 8.727], [0.063, 6.833, 12.04], [4.848, 4.446, 7.449], [6.923, 8.059, 5.971], [3.56, 4.6, 5.195], [10.333, 5.9, 9.429], [4.908, 4.623, 11.825], [0.083, 6.417, 7.96], [1.655, 10.012, 9.5], [8.781, 2.547, 7.92], [1.323, 7.141, 12.99], [2.367, 4.605, 11.609], [1.858, 8.175, 16.597], [5.292, 9.799, 16.023], [0.452, 0.403, 5.793], [0.554, 2.644, 11.79], [10.4, 6.648, 6.349], [6.131, 1.59, 6.474], [0.459, 6.954, 10.483], [7.657, 4.567, 15.727], [1.228, 3.154, 5.398], [0.82, 4.141, 11.374], [7.602, 1.926, 7.033], [0.953, 1.858, 6.359], [2.277, 4.984, 14.319], [5.069, 4.354, 5.842], [8.758, 5.803, 9.742], [4.924, 8.954, 10.387], [6.974, 2.778, 11.575], [2.431, 1.623, 6.969], [10.278, 2.245, 7.413], [0.076, 1.068, 11.846], [7.753, 1.57, 10.772], [3.51, 1.493, 8.161], [5.62, 2.829, 5.522], [5.017, 1.381, 7.627], [1.416, 6.33, 14.402], [6.522, 4.319, 11.386], [8.871, 6.285, 5.863], [3.643, 5.43, 11.082], [0.758, 0.409, 10.517], [7.275, 6.494, 6.204], [7.355, 5.276, 12.399], [3.669, 8.579, 11.348], [2.263, 4.556, 7.459], [8.531, 4.134, 7.788], [6.667, 0.442, 10.422], [10.399, 9.663, 6.726], [6.222, 5.468, 5.449], [3.064, 0.186, 8.97], [3.807, 9.221, 12.815], [7.186, 9.444, 6.785], [7.248, 7.821, 16.872], [4.074, 10.26, 23.792], [3.541, 9.335, 19.055], [9.357, 7.84, 19.526], [9.311, 2.613, 21.791], [7.571, 7.819, 23.747], [7.576, 10.262, 23.795], [5.822, 3.86, 23.375], [5.971, 2.206, 19.538], [7.573, 1.202, 22.27], [4.941, 4.523, 15.43], [7.684, 1.456, 20.247], [4.072, 2.567, 23.742], [0.041, 0.296, 18.364], [4.077, 6.447, 22.269], [9.324, 0.083, 21.981], [2.467, 4.064, 18.084], [4.071, 5.01, 23.8], [3.909, 2.034, 16.829], [2.317, 2.606, 21.79], [0.577, 5.006, 23.805], [9.319, 7.86, 21.789], [5.826, 0.084, 21.978], [7.417, 4.057, 19.742], [0.361, 8.646, 16.445], [0.47, 3.932, 19.766], [2.208, 2.519, 19.586], [7.62, 6.759, 20.086], [6.334, 2.943, 17.633], [5.826, 9.112, 23.367], [5.819, 2.61, 21.787], [0.778, 5.313, 18.366], [7.572, 5.011, 23.804], [9.1, 2.996, 19.841], [0.346, 0.475, 13.289], [0.567, 2.564, 23.745], [9.321, 3.861, 23.379], [5.882, 5.654, 19.615], [5.825, 5.331, 21.985], [4.007, 1.516, 20.013], [7.574, 6.45, 22.275], [0.629, 9.09, 19.419], [4.065, 6.587, 20.143], [2.327, 9.109, 23.368], [0.577, 6.444, 22.272], [7.132, 9.96, 16.884], [0.453, 1.409, 20.135], [2.333, 7.856, 21.783], [7.566, 2.568, 23.748], [4.081, 7.817, 23.74], [9.325, 5.334, 21.993], [2.447, 7.95, 19.715], [4.073, 1.198, 22.267], [9.119, 7.625, 16.072], [0.59, 6.604, 20.09], [7.712, 1.128, 15.873], [9.191, 1.9, 18.199], [0.582, 7.815, 23.739], [10.326, 4.071, 17.081], [2.325, 5.328, 21.982], [9.324, 9.113, 23.373], [0.141, 0.886, 16.316], [9.659, 6.646, 17.915], [0.575, 10.256, 23.798], [4.53, 3.834, 17.304], [3.996, 0.196, 17.641], [5.94, 0.398, 18.316], [2.322, 0.08, 21.979], [0.572, 1.196, 22.272], [2.323, 3.86, 23.375], [10.455, 6.12, 15.057], [5.826, 7.859, 21.783], [8.86, 4.846, 14.234], [9.598, 2.917, 14.73], [6.387, 6.184, 15.936], [8.803, 9.471, 18.311], [5.515, 5.773, 17.705], [1.982, 1.061, 18.213], [9.322, 7.68, 12.498], [0.998, 2.807, 15.845], [2.861, 9.423, 16.4], [4.202, 5.341, 13.941], [8.001, 6.708, 14.602], [8.576, 9.375, 15.271], [2.059, 7.085, 17.817], [10.351, 5.154, 12.285], [4.096, 8.8, 14.749], [8.15, 2.875, 16.66], [4.762, 3.929, 19.426], [3.769, 6.917, 11.667], [7.272, 7.591, 12.609], [9.43, 0.618, 14.757]]}, "structure_after_r2SCAN": {"cell_angstrom": [10.5, 10.5, 29.0], "elements": "O O O O O O Si O O O O Si O Si O O O O O O Si Si O O O Si O O Si Si O O Si O O O Si Si O O O Si O Si O Si O O O O O Si Si Si O O Si Si O Si O Si O Si O O O Si O O O Si O O O Hf O O O Hf Hf Hf O O O Hf Hf O O O O O O O O O O O Hf O O Hf O Hf O Hf O O Hf Hf O O Hf O O Hf Hf Hf O O O O O Hf Hf Hf O O O O O O Hf O O O Hf Hf O O Hf Hf O O Sc O Sc O O O O Bi O Sc O O O O Sc Sc O O Bi Sc", "tags": "10001101011011010100010001101011110100110100101110011000110110110010001012112222121121221212222111111221211221212112211222212111121221121112221211111111111111111111", "positions_angstrom": [[0.509, 4.429, 9.792], [0.661, 9.747, 8.171], [6.392, 0.08, 5.906], [7.056, 6.276, 7.796], [8.975, 1.055, 11.755], [6.575, 4.577, 9.775], [3.548, 4.322, 8.418], [2.515, 7.383, 15.196], [1.014, 5.761, 5.548], [2.333, 8.839, 10.458], [5.225, 7.05, 14.489], [2.032, 4.522, 5.847], [7.456, 8.293, 10.592], [6.46, 9.346, 9.933], [0.21, 8.219, 6.053], [8.545, 2.121, 9.456], [8.786, 9.761, 6.896], [3.707, 5.486, 9.49], [6.623, 9.384, 8.32], [3.448, 2.837, 9.065], [7.683, 5.137, 8.727], [0.145, 6.827, 12.024], [4.848, 4.446, 7.449], [6.923, 8.059, 5.971], [3.56, 4.6, 5.195], [10.349, 5.882, 9.426], [4.951, 4.62, 11.814], [0.083, 6.417, 7.96], [1.666, 9.998, 9.498], [8.781, 2.547, 7.92], [1.424, 7.129, 12.946], [2.414, 4.586, 11.578], [2.022, 8.172, 16.573], [5.463, 9.784, 15.984], [0.452, 0.403, 5.793], [0.619, 2.634, 11.772], [10.4, 6.648, 6.349], [6.131, 1.59, 6.474], [0.51, 6.931, 10.458], [7.824, 4.56, 15.734], [1.228, 3.154, 5.398], [0.869, 4.131, 11.354], [7.602, 1.926, 7.033], [0.953, 1.858, 6.359], [2.414, 4.999, 14.288], [5.069, 4.354, 5.842], [8.774, 5.788, 9.733], [4.934, 8.97, 10.36], [6.988, 2.765, 11.556], [2.431, 1.623, 6.969], [10.278, 2.245, 7.413], [0.127, 1.066, 11.833], [7.79, 1.556, 10.781], [3.51, 1.493, 8.161], [5.62, 2.829, 5.522], [5.017, 1.381, 7.627], [1.552, 6.343, 14.369], [6.56, 4.316, 11.384], [8.871, 6.285, 5.863], [3.684, 5.43, 11.075], [0.763, 0.405, 10.488], [7.275, 6.494, 6.204], [7.398, 5.27, 12.39], [3.704, 8.578, 11.339], [2.263, 4.556, 7.459], [8.531, 4.134, 7.788], [6.746, 0.387, 10.453], [10.399, 9.663, 6.726], [6.222, 5.468, 5.449], [3.064, 0.186, 8.97], [3.862, 9.215, 12.802], [7.186, 9.444, 6.785], [7.411, 7.802, 16.852], [4.272, 10.261, 23.764], [3.697, 9.336, 19.034], [9.548, 7.828, 19.508], [9.508, 2.614, 21.762], [7.768, 7.821, 23.718], [7.774, 10.263, 23.766], [6.019, 3.862, 23.346], [6.156, 2.185, 19.514], [7.77, 1.203, 22.241], [5.103, 4.528, 15.406], [7.881, 1.446, 20.209], [4.269, 2.568, 23.713], [0.218, 0.28, 18.338], [4.274, 6.448, 22.24], [9.521, 0.084, 21.952], [2.655, 4.067, 18.057], [4.268, 5.011, 23.772], [4.106, 2.027, 16.799], [2.514, 2.608, 21.761], [0.774, 5.008, 23.776], [9.516, 7.862, 21.761], [6.023, 0.085, 21.949], [7.621, 4.053, 19.7], [0.526, 8.647, 16.433], [0.65, 3.926, 19.722], [2.386, 2.516, 19.559], [7.819, 6.751, 20.05], [6.507, 2.922, 17.613], [6.023, 9.113, 23.338], [6.017, 2.611, 21.758], [0.965, 5.306, 18.333], [7.769, 5.013, 23.776], [9.286, 2.982, 19.818], [0.444, 0.443, 13.247], [0.764, 2.566, 23.717], [9.518, 3.863, 23.351], [6.08, 5.641, 19.599], [6.022, 5.332, 21.956], [4.183, 1.504, 19.954], [7.771, 6.451, 22.246], [0.816, 9.079, 19.374], [4.256, 6.584, 20.108], [2.524, 9.11, 23.339], [0.775, 6.445, 22.244], [7.288, 9.935, 16.873], [0.638, 1.399, 20.1], [2.53, 7.857, 21.754], [7.763, 2.57, 23.719], [4.278, 7.819, 23.712], [9.522, 5.336, 21.964], [2.646, 7.924, 19.692], [4.27, 1.199, 22.239], [9.284, 7.617, 16.064], [0.787, 6.599, 20.054], [7.873, 1.101, 15.858], [9.382, 1.896, 18.162], [0.779, 7.816, 23.71], [10.513, 4.068, 17.034], [2.522, 5.33, 21.954], [9.522, 9.114, 23.344], [0.312, 0.853, 16.28], [9.849, 6.636, 17.887], [0.772, 10.257, 23.769], [4.704, 3.827, 17.296], [4.166, 0.203, 17.632], [6.111, 0.378, 18.292], [2.519, 0.082, 21.95], [0.77, 1.198, 22.243], [2.52, 3.862, 23.346], [10.6, 6.131, 15.032], [6.023, 7.86, 21.754], [9.011, 4.81, 14.243], [9.746, 2.895, 14.717], [6.542, 6.174, 15.922], [8.979, 9.448, 18.274], [5.698, 5.754, 17.687], [2.148, 1.089, 18.156], [9.418, 7.7, 12.456], [1.158, 2.771, 15.831], [3.035, 9.41, 16.394], [4.342, 5.35, 13.94], [8.151, 6.684, 14.577], [8.72, 9.344, 15.232], [2.254, 7.072, 17.77], [10.415, 5.15, 12.272], [4.243, 8.811, 14.734], [8.301, 2.848, 16.652], [4.954, 3.918, 19.405], [3.827, 6.917, 11.647], [7.373, 7.588, 12.66], [9.567, 0.588, 14.75]]}, "run_times": ["melt and quench of 2 cells with the learned potential PET-MAD, 64 runs (164 atoms): 3,296 to 5,388 s each on 4 vCPUs (AMD EPYC).", "r²SCAN relaxation, 126 runs (164 atoms): 92 to 1,962 s each on 16 vCPUs (AMD EPYC, Intel Xeon).", "HSE06 single point, 4 runs (164 atoms): 405 to 858 s each on 16 vCPUs (AMD EPYC, Intel Xeon)."]}